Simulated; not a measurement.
{"formula": "Ca7NbSi4O17F", "space_group": "Pc", "property": "point defect", "of": {"defect": "Ti on Nb's site"}, "method": {"name": "r²SCAN supercell at one k-point, searched from several starting structures in PBEsol, corrected for its size, and set against HSE06's band edges", "program": "VASP 6.6.1, with our DFT code for the band edges and the permittivity, and pydefect 0.10.1 for the correction", "known_error": "Twenty-four acceptors' levels were 0.26 eV from measured ones on average, and mostly too deep; formation energies were 0.5 eV off for Schottky and Frenkel pairs, nearly all in halides, and a like calculation of neutral oxygen vacancies was 0.8 eV off."}, "notes": ["Charges from +1 to −1 were calculated, in a supercell of 120 atoms whose images lie 10.9 Å apart. There, at one mean-value k-point, away from Γ, VASP relaxed twelve defect structures with PBEsol, and then, with r²SCAN, the best at each charge that the defect held. A relaxation stops, often at its first step in the second functional, once it is predicted to gain under 4 meV more in the first or 8 meV in the second, and that gain is counted. One that runs out of steps may have up to 50 meV left. The size correction (after Kumagai and Oba) uses a static permittivity of 9.5 to 13.3 by axis.", "Each charge's spin was chosen at a k-point that splits degenerate levels, and in PBEsol unless another came close there, so a higher one may be the true one. Only the nearest neighbours are listed, so longer bonds may be left out.", "The remaining notes are on the crystal's structure and ground state.", "In a wide-gap oxide of Ti, V, Nb, Ta, Mo or W, the gap in r²SCAN is typically 0 to 15% below the measured edge of absorption, by our tests."], "caution": "Some of these results are doubtful; see the notes after them.", "structure": {"cell": {"a": 7.382, "b": 10.436, "c": 10.824, "beta": 109.7}, "sites": [["Ca", "2a", 0, 0.1197, 0], ["Ca", "2a", 0.1358, 0.3345, 0.7345], ["Ca", "2a", 0.2054, 0.1479, 0.3773], ["Ca", "2a", 0.3299, 0.3643, 0.152], ["Ca", "2a", 0.5132, 0.1294, 0.9783], ["Ca", "2a", 0.647, 0.3466, 0.7478], ["Ca", "2a", 0.7135, 0.1677, 0.3908], ["Nb", "2a", 0.8258, 0.3603, 0.1271], ["Si", "2a", 0.0321, 0.4321, 0.4495], ["Si", "2a", 0.3347, 0.0535, 0.6924], ["Si", "2a", 0.4492, 0.4458, 0.4323], ["Si", "2a", 0.8959, 0.0581, 0.7018], ["O", "2a", 0.0158, 0.2805, 0.4687], ["O", "2a", 0.0565, 0.2629, 0.1862], ["O", "2a", 0.1131, 0.0306, 0.6942], ["O", "2a", 0.2602, 0.4733, 0.4776], ["O", "2a", 0.3155, 0.002, 0.5481], ["O", "2a", 0.3912, 0.2021, 0.727], ["O", "2a", 0.4181, 0.4694, 0.8011], ["O", "2a", 0.4561, 0.0348, 0.3138], ["O", "2a", 0.4541, 0.2974, 0.3941], ["O", "2a", 0.6244, 0.4877, 0.5627], ["O", "2a", 0.6418, 0.271, 0.1788], ["O", "2a", 0.7518, 0.2797, 0.9635], ["O", "2a", 0.7622, 0.0058, 0.5608], ["O", "2a", 0.8745, 0.2091, 0.7253], ["O", "2a", 0.9067, 0.4871, 0.3052], ["O", "2a", 0.9031, 0.0236, 0.3302], ["O", "2a", 1.0053, 0.4953, 0.0756], ["F", "2a", 0.233, 0.2528, 0.9564]], "relaxed_in": "r²SCAN", "starting_structure": "a measured one from the Crystallography Open Database"}, "values": {"stable_charges": null, "transition_levels": null}, "ground_state": {"method": "r²SCAN", "program": "our DFT code", "energy_above_hull_meV_per_atom": 0, "magnetic_order": "none"}, "notes_on_the_results": {"notes": ["The band edges are HSE06's, by our DFT code, 5.6 eV apart. Aligned by the mean electrostatic potential, HSE06's valence-band top lies 0.78 eV below r²SCAN's, and its conduction-band bottom 0.45 eV above r²SCAN's, whose gap is 4.36 eV with the supercell's settings. Unless it is said below, a deep level stays put while those edges move, so its depth changes by that edge's shift.", "The defect's levels aren't settled, since at a charge of −1 a run didn't finish or didn't settle.", "The study goes on without counting those runs of the defect, so none of the numbers below is settled. As the Fermi level rises through the gap, the defect's charge goes from +1 to 0, then −1. (+1/0) lies 0.70 eV above the valence-band top and 4.88 eV below the conduction-band bottom. (0/−1) lies 1.18 eV above the valence-band top and 4.41 eV below the conduction-band bottom.", "At a charge of −1, it has 6 O at 1.83 to 2.35 Å, where Nb had 6 O at 1.87 to 2.25 Å. At a charge of 0, with one unpaired electron and 66% of the atoms' spin on one O, it has 6 O at 1.85 to 2.16 Å, where Nb had 6 O at 1.87 to 2.25 Å. At a charge of +1, with two unpaired electrons and 79% of the atoms' spin on three O, it has 6 O at 1.78 to 2.19 Å, where Nb had 6 O at 1.87 to 2.25 Å, and lies 0.3 Å off the site.", "Formation energy, not settled: −0.35 eV with the Fermi level in mid-gap (0.56 eV at the valence-band top and −3.14 eV at the conduction-band bottom), under the conditions of growth that favour the defect most, with chemical potentials, counted from the elements at 0 K, of −8.11 eV for Ti and −8.25 eV for Nb, in equilibrium with O₂ gas at 1000 K and 1 bar, solid CaSiO₃ from the Materials Project, solid Ca₈Si₅O₁₈ from the Materials Project, solid Ca₄Si₂O₇F₂ from the Materials Project and solid CaTiO₃ from the Materials Project. Where the energy is below zero, the defect would form until it had moved the Fermi level.", "At a charge of 0 the defect can capture an electron from the conduction-band bottom, which frees 4.41 eV. Its luminescence isn't settled, since its levels aren't, so these numbers are only for information. The atoms then move, by 2.8 amu^½ Å in mass-weighted distance, and give 1.56 eV to phonons, so the emission peaks at 2.85 eV. Of that relaxation, 0.43 eV is the correction for the cell's size, mostly for the ions' polarisation beyond it. The motion and its forces are only those within the cell. By the forces that set off that motion, the phonons' mean energy is 57 meV, and so the Huang–Rhys factor is 27. That makes the band 0.70 eV wide at half its height in the cold, and 0.78 eV at 300 K. The two states' parabolas cross 1.3 eV up, which is the classical barrier to capture without light. Any error in HSE06's gap passes into these energies.", "At a charge of −1 at least one starting structure didn't settle, or rearranged the whole cell, and is left out. Where Ti has a partly filled d or f shell, its levels are less sure, since r²SCAN misplaces such a shell."]}, "run_times": {"this_property": ["Our DFT code, r²SCAN single point (60 atoms, 20 k-points): 20 s on 16 vCPUs (AMD EPYC).", "Our DFT code, HSE06 single point with band energies (60 atoms, 6 k-points, bands at 3 k-points): 11 min on 16 vCPUs (AMD EPYC).", "Our DFT code, r²SCAN single point with band energies (60 atoms, 36 k-points, bands at 4 k-points): 36 s on 16 vCPUs (AMD EPYC).", "Our DFT code, r²SCAN DFPT Γ-point phonons, permittivity and Born charges with their ground state (60 atoms, 20 k-points, further k-points of its own for the field's response): 9.6 min on 16 vCPUs (AMD EPYC).", "pydefect, finite-size charge corrections, 13 runs: 2 to 4 s each on 4 vCPUs, summing to 29 s.", "Its runs, timed or not, include those on the perfect crystal, and any on an element, but not those behind its hull of competing phases."]}}